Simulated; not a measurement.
{"formula": "Ta3Te4S2", "space_group": "P3m1", "property": "band gap", "method": {"name": "HSE06, without phonons or spin–orbit coupling", "program": "dft", "known_error": "In our tests HSE06 left no gap in two magnets that are measured to have one of about 1 eV or more."}, "notes": ["The calculation keeps the crystal's symmetry, so it could miss a gap that needs orbitals or charges to order, or atoms to pair.", "Spin–orbit coupling, which is left out, can open a gap in a partly filled 4d or 5d shell.", "An atomic sphere holds only a third to three quarters of a 4d or 5d ion's spin.", "The remaining notes are on the crystal's structure and ground state.", "The magnetic orders were compared without spin–orbit coupling, which is strong on Ta, and can change which is lowest.", "r²SCAN+rVV10 can give a metal moments that are too large, or that the real one lacks, and can choose the wrong order."], "caution": "The crystal's structure or ground state is in some doubt; see the notes after the results.", "values": {"band_gap_eV": 0.0, "sizes_of_the_largest_moments_within_atomic_spheres_μB": {"Ta": 0.41}}, "structure": {"cell": {"a": 3.544, "c": 20.932}, "sites": [["Ta", "1a", 0, 0, 0], ["Ta", "1a", 0, 0, 0.3425], ["Ta", "1b", "1/3", "2/3", 0.6575], ["Te", "1a", 0, 0, 0.568], ["Te", "1a", 0, 0, 0.747], ["Te", "1b", "1/3", "2/3", 0.0896], ["Te", "1b", "1/3", "2/3", 0.9106], ["S", "1b", "1/3", "2/3", 0.2713], ["S", "1b", "1/3", "2/3", 0.414]], "relaxed_in": "r²SCAN+rVV10", "starting_structure": "a calculated one from the Alexandria database"}, "ground_state": {"method": "r²SCAN+rVV10", "program": "dft", "energy_above_hull_meV_per_atom": 113, "band_gap_eV": 0.0, "band_gap_with_spin_orbit_eV": 0.0, "magnetic_order": "ferromagnetic", "kind_of_order_is_decided_in_this_method": false}, "notes_on_the_results": {"notes": ["Neither spin has a gap at the Fermi level in HSE06.", "The remaining notes are on the crystal's structure and ground state.", "The magnetic order is undecided, since the lowest states are too close to rank with confidence.", "Spin–orbit coupling takes the ground state's density of states at the Fermi level from 0.55 to 0.77 per eV per atom. So large a change may come from a sharp peak, and is then unreliable.", "Spin–orbit coupling takes the ground state's largest spin moment from 0.36 to 0.23 μB."]}, "run_times": {"this_property": ["HSE06 single point with band energies (9 atoms, 144 k-points, bands at 9 k-points, spin-polarised): 5.2 min on 16 vCPUs (Intel Xeon).", "HSE06 single point with band energies (9 atoms, 144 k-points, bands at 9 k-points, spin-polarised): 3.6 min on 32 vCPUs (Intel Xeon).", "PBEsol+U single point, 7 runs (9 atoms, 16 k-points, spin-polarised): 7 s to 1.9 min each on 4 vCPUs, summing to 3.7 min.", "PBEsol+U search for the lowest filling of the orbitals (9 atoms, 16 k-points, spin-polarised, light settings): 2.5 min on 4 vCPUs (AMD EPYC).", "PBEsol+U single point (9 atoms, 16 k-points, spin-polarised): 18 s on 4 vCPUs (AMD EPYC).", "Together these used 3.8 vCPU-hours."]}}